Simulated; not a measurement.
{"material": "TiAl(101) on TiSi(110) (FeB structure)", "family": "metal films on ceramics with which they would react", "design": {"metal": "TiAl(101)", "substrate": "TiSi(110)"}, "interface": "TiAl(101) on TiSi(110) (FeB structure)", "metal_structure": "L1₀", "model": "A clean film on a clean face, at 0 K. It is strained to a common cell with at least six of its atoms to a layer, and never to a smaller one or a multiple of that, even where the two lattices match, so it usually meets the face at many different sites. The work of adhesion is the work to part them, or twice the metal's surface energy if that is less. The contact angle follows from it by the Young–Dupré equation.", "method": "r²SCAN+rVV10 with PAW at 450 eV, in the DFT code. The learned potential PET-MAD searched for the face's reconstruction and the film's placing, and DFT relaxed the lowest that it found, with the ceramic's lower half held and the film's outer layers rigid. There is no dipole correction. Each material's crystal and surface energy, and an insulator's band edges, were calculated once beforehand, and aren't among this design's timed runs.", "check_against_measurements": {"summary": "This method failed its check. On 45 pairs that would react, changes in the work of adhesion were 1.3 J/m² from those of liquid drops, mostly read at second hand, where 0.45 was allowed and predicting none gives 0.94. Under half of the large changes had the right sign. The drops' works were divided by 0.78, for temperature. A real drop lies on the products of its reaction, while this film lies on the unreacted crystal. The angle was not scored, and the height and any barrier are unchecked.", "properties": {}}, "warnings": ["The film is perfectly ordered, and none of its elements is let gather at a face. Its contact angle is only formal."], "work_of_adhesion_J_per_m2": 3.04, "work_to_part_J_per_m2": 3.04, "work_to_part_before_sides_relax_J_per_m2": 3.72, "work_to_part_by_PET_MAD_J_per_m2": 2.7, "given_back_as_sides_relax_J_per_m2": {"film": 0.51, "ceramic": 0.17}, "contact_angle_degrees": 61, "metal_surface_energy_J_per_m2": 2.05, "ceramic_surface_energy_mean_of_both_faces_J_per_m2": 2.13, "first_layer_above_highest_ceramic_atom_angstrom": 1.85, "first_layer_to_nearest_ceramic_atom": {"Al–Ti": {"least_angstrom": 2.58, "mean_angstrom": 2.83, "film_atoms": 8, "film_atoms_near_the_least": 5, "near_means_within_angstrom": 0.35}, "Al–Si": {"least_angstrom": 2.47, "mean_angstrom": 2.65, "film_atoms": 8, "film_atoms_near_the_least": 6, "near_means_within_angstrom": 0.35}, "Ti–Ti": {"least_angstrom": 2.58, "mean_angstrom": 2.91, "film_atoms": 8, "film_atoms_near_the_least": 4, "near_means_within_angstrom": 0.35}, "Ti–Si": {"least_angstrom": 2.55, "mean_angstrom": 2.6, "film_atoms": 8, "film_atoms_near_the_least": 8, "near_means_within_angstrom": 0.35}}, "in_the_top_angstrom_of_a_cell_of_the_bare_face": "2 Ti and 2 Si", "area_angstrom2": 111.1, "film_principal_strains": [0.0099, -0.0064], "angle_as_laid_between_film_shortest_in_plane_bond_and_face_shortest_repeat_degrees": 90.0, "k_mesh": [5, 1, 1], "crystals": ["TiSi is indexed in Pnma, with a = 6.490 Å, b = 3.627 Å, c = 4.982 Å, as DFT relaxed it. It started from the Materials Project's entry mp-7092, which PET-MAD relaxed first.", "TiAl is indexed in P4/mmm, with a = 2.806 Å, c = 4.057 Å, as DFT relaxed it. It started from the Materials Project's entry mp-1953, which PET-MAD relaxed first."], "structure_relaxed_by_PET_MAD": {"cell_angstrom": [[0.0, 4.982, 0.0], [-22.306, 0.0, 0.0], [0.0, 0.0, 28.346]], "elements": ["Ti", "Ti", "Ti", "Si", "Si", "Si", "Si", "Si", "Si", "Ti", "Ti", "Ti", "Ti", "Ti", "Ti", "Si", "Si", "Si", "Si", "Si", "Si", "Ti", "Ti", "Ti", "Ti", "Ti", "Ti", "Si", "Si", "Si", "Si", "Si", "Si", "Ti", "Ti", "Ti", "Ti", "Ti", "Ti", "Si", "Si", "Si", "Si", "Si", "Si", "Ti", "Ti", "Ti", "Ti", "Ti", "Ti", "Si", "Si", "Si", "Si", "Si", "Si", "Ti", "Ti", "Ti", "Ti", "Ti", "Ti", "Si", "Si", "Si", "Si", "Si", "Si", "Ti", "Ti", "Ti", "Ti", "Ti", "Ti", "Ti", "Ti", "Ti", "Ti", "Ti", "Al", "Al", "Al", "Al", "Al", "Al", "Al", "Al", "Ti", "Ti", "Ti", "Ti", "Ti", "Ti", "Ti", "Ti", "Al", "Al", "Al", "Al", "Al", "Al", "Al", "Al", "Ti", "Ti", "Ti", "Ti", "Ti", "Ti", "Ti", "Ti", "Al", "Al", "Al", "Al", "Al", "Al", "Al", "Al", "Ti", "Ti", "Ti", "Ti", "Ti", "Ti", "Ti", "Ti", "Al", "Al", "Al", "Al", "Al", "Al", "Al", "Al"], "positions_angstrom": [[-4.183, 0.537, 5.5], [-11.619, 0.537, 5.5], [-19.054, 0.537, 5.5], [-3.343, 3.033, 5.557], [-10.778, 3.033, 5.557], [-18.213, 3.033, 5.557], [-6.635, 0.743, 5.789], [-14.07, 0.743, 5.789], [-21.506, 0.743, 5.789], [-5.826, 3.125, 6.436], [-13.261, 3.125, 6.436], [-20.697, 3.125, 6.436], [-1.314, 1.878, 6.877], [-8.749, 1.878, 6.877], [-16.184, 1.878, 6.877], [-0.588, 4.31, 7.066], [-8.023, 4.31, 7.066], [-15.458, 4.31, 7.066], [-3.753, 1.825, 7.554], [-11.188, 1.825, 7.554], [-18.623, 1.825, 7.554], [-3.01, 4.371, 7.901], [-10.446, 4.371, 7.901], [-17.881, 4.371, 7.901], [-5.887, 0.645, 8.375], [-13.323, 0.645, 8.375], [-20.758, 0.645, 8.375], [-5.128, 3.234, 8.849], [-12.563, 3.234, 8.849], [-19.999, 3.234, 8.849], [-0.9, 0.722, 9.093], [-8.335, 0.722, 9.093], [-15.77, 0.722, 9.093], [-0.153, 3.131, 9.51], [-7.588, 3.131, 9.51], [-15.023, 3.131, 9.51], [-2.992, 1.895, 10.022], [-10.438, 1.853, 10.041], [-17.871, 1.873, 10.041], [-2.266, 4.313, 10.433], [-9.695, 4.284, 10.422], [-17.142, 4.288, 10.458], [-5.445, 1.76, 10.648], [-12.896, 1.738, 10.667], [-20.317, 1.778, 10.722], [-4.701, 4.369, 11.133], [-12.118, 4.335, 11.158], [-19.592, 4.354, 11.192], [-0.174, 0.683, 11.534], [-7.572, 0.649, 11.511], [-15.046, 0.64, 11.559], [-6.863, 3.163, 11.874], [-14.307, 3.17, 11.908], [-21.789, 3.2, 11.919], [-2.582, 0.807, 12.35], [-9.948, 0.691, 12.422], [-17.5, 0.744, 12.374], [-1.926, 3.249, 12.782], [-9.24, 3.122, 12.713], [-16.721, 3.164, 12.818], [-4.703, 1.996, 13.087], [-12.156, 1.817, 13.122], [-19.678, 1.905, 13.323], [-4.054, 4.518, 13.708], [-11.309, 4.225, 13.725], [-18.889, 4.39, 13.808], [-7.136, 1.912, 13.947], [-14.619, 1.868, 13.878], [-22.269, 1.961, 13.922], [-6.55, 4.481, 13.855], [-13.79, 4.428, 13.918], [-21.477, 4.533, 13.918], [-10.944, 5.701, 15.819], [-13.742, 5.827, 16.085], [-16.623, 5.618, 14.854], [-19.228, 5.637, 16.033], [-21.921, 5.754, 16.186], [-24.476, 5.819, 14.975], [-27.578, 5.769, 15.826], [-30.42, 5.683, 15.995], [-9.477, 3.216, 15.766], [-12.333, 3.219, 15.92], [-15.227, 3.286, 15.922], [-17.873, 3.068, 15.744], [-20.566, 3.181, 15.983], [-23.334, 3.329, 15.821], [-26.104, 3.151, 15.764], [-28.966, 3.243, 16.141], [-10.894, 2.314, 18.149], [-13.701, 2.346, 18.26], [-16.465, 2.205, 18.13], [-19.219, 2.31, 18.223], [-22.029, 2.356, 18.274], [-24.781, 2.24, 18.08], [-27.54, 2.299, 18.224], [-30.404, 2.323, 18.238], [-9.509, 4.795, 18.194], [-12.269, 4.818, 18.238], [-15.089, 4.781, 18.259], [-17.797, 4.735, 18.173], [-20.587, 4.802, 18.324], [-23.447, 4.785, 18.223], [-26.177, 4.766, 18.135], [-28.968, 4.828, 18.27], [-10.869, 3.892, 20.538], [-13.657, 3.892, 20.538], [-16.445, 3.892, 20.538], [-19.233, 3.892, 20.538], [-22.022, 3.892, 20.538], [-24.81, 3.892, 20.538], [-27.598, 3.892, 20.538], [-30.386, 3.892, 20.538], [-9.475, 6.383, 20.538], [-12.263, 6.383, 20.538], [-15.051, 6.383, 20.538], [-17.839, 6.383, 20.538], [-20.628, 6.383, 20.538], [-23.416, 6.383, 20.538], [-26.204, 6.383, 20.538], [-28.992, 6.383, 20.538], [-10.869, 5.504, 22.846], [-13.657, 5.504, 22.846], [-16.445, 5.504, 22.846], [-19.233, 5.504, 22.846], [-22.022, 5.504, 22.846], [-24.81, 5.504, 22.846], [-27.598, 5.504, 22.846], [-30.386, 5.504, 22.846], [-9.475, 3.013, 22.846], [-12.263, 3.013, 22.846], [-15.051, 3.013, 22.846], [-17.839, 3.013, 22.846], [-20.628, 3.013, 22.846], [-23.416, 3.013, 22.846], [-26.204, 3.013, 22.846], [-28.992, 3.013, 22.846]]}, "structure_relaxed_by_DFT": {"cell_angstrom": [[0.0, 4.982, 0.0], [-22.306, 0.0, 0.0], [0.0, 0.0, 28.346]], "elements": ["Ti", "Ti", "Ti", "Si", "Si", "Si", "Si", "Si", "Si", "Ti", "Ti", "Ti", "Ti", "Ti", "Ti", "Si", "Si", "Si", "Si", "Si", "Si", "Ti", "Ti", "Ti", "Ti", "Ti", "Ti", "Si", "Si", "Si", "Si", "Si", "Si", "Ti", "Ti", "Ti", "Ti", "Ti", "Ti", "Si", "Si", "Si", "Si", "Si", "Si", "Ti", "Ti", "Ti", "Ti", "Ti", "Ti", "Si", "Si", "Si", "Si", "Si", "Si", "Ti", "Ti", "Ti", "Ti", "Ti", "Ti", "Si", "Si", "Si", "Si", "Si", "Si", "Ti", "Ti", "Ti", "Ti", "Ti", "Ti", "Ti", "Ti", "Ti", "Ti", "Ti", "Al", "Al", "Al", "Al", "Al", "Al", "Al", "Al", "Ti", "Ti", "Ti", "Ti", "Ti", "Ti", "Ti", "Ti", "Al", "Al", "Al", "Al", "Al", "Al", "Al", "Al", "Ti", "Ti", "Ti", "Ti", "Ti", "Ti", "Ti", "Ti", "Al", "Al", "Al", "Al", "Al", "Al", "Al", "Al", "Ti", "Ti", "Ti", "Ti", "Ti", "Ti", "Ti", "Ti", "Al", "Al", "Al", "Al", "Al", "Al", "Al", "Al"], "positions_angstrom": [[-4.183, 0.537, 5.5], [-11.619, 0.537, 5.5], [-19.054, 0.537, 5.5], [-3.343, 3.033, 5.557], [-10.778, 3.033, 5.557], [-18.213, 3.033, 5.557], [-6.635, 0.743, 5.789], [-14.07, 0.743, 5.789], [-21.506, 0.743, 5.789], [-5.826, 3.125, 6.436], [-13.261, 3.125, 6.436], [-20.697, 3.125, 6.436], [-1.314, 1.878, 6.877], [-8.749, 1.878, 6.877], [-16.184, 1.878, 6.877], [-0.588, 4.31, 7.066], [-8.023, 4.31, 7.066], [-15.458, 4.31, 7.066], [-3.753, 1.825, 7.554], [-11.188, 1.825, 7.554], [-18.623, 1.825, 7.554], [-3.01, 4.371, 7.901], [-10.446, 4.371, 7.901], [-17.881, 4.371, 7.901], [-5.887, 0.645, 8.375], [-13.323, 0.645, 8.375], [-20.758, 0.645, 8.375], [-5.128, 3.234, 8.849], [-12.563, 3.234, 8.849], [-19.999, 3.234, 8.849], [-0.9, 0.722, 9.093], [-8.335, 0.722, 9.093], [-15.77, 0.722, 9.093], [-0.153, 3.131, 9.51], [-7.588, 3.131, 9.51], [-15.023, 3.131, 9.51], [-2.996, 1.89, 10.014], [-10.445, 1.852, 10.029], [-17.882, 1.858, 10.027], [-2.263, 4.31, 10.433], [-9.694, 4.281, 10.424], [-17.144, 4.274, 10.454], [-5.455, 1.756, 10.652], [-12.91, 1.737, 10.666], [-20.326, 1.775, 10.718], [-4.706, 4.365, 11.128], [-12.144, 4.328, 11.14], [-19.603, 4.353, 11.164], [-0.177, 0.665, 11.526], [-7.595, 0.642, 11.521], [-15.06, 0.609, 11.547], [-6.866, 3.16, 11.87], [-14.332, 3.141, 11.904], [-21.797, 3.186, 11.91], [-2.574, 0.804, 12.358], [-9.992, 0.678, 12.416], [-17.516, 0.742, 12.365], [-1.945, 3.246, 12.769], [-9.252, 3.12, 12.714], [-16.756, 3.161, 12.812], [-4.702, 1.99, 13.082], [-12.218, 1.772, 13.132], [-19.723, 1.869, 13.326], [-4.068, 4.512, 13.681], [-11.352, 4.186, 13.681], [-18.911, 4.355, 13.763], [-7.143, 1.911, 13.916], [-14.7, 1.84, 13.853], [-22.33, 1.938, 13.885], [-6.566, 4.473, 13.847], [-13.824, 4.415, 13.886], [-21.504, 4.523, 13.889], [-10.934, 5.684, 15.744], [-13.748, 5.839, 16.04], [-16.682, 5.581, 14.881], [-19.271, 5.623, 15.981], [-21.938, 5.733, 16.142], [-24.536, 5.813, 15.04], [-27.593, 5.773, 15.799], [-30.428, 5.683, 15.972], [-9.475, 3.21, 15.71], [-12.341, 3.217, 15.862], [-15.239, 3.291, 15.885], [-17.884, 3.028, 15.704], [-20.576, 3.159, 15.924], [-23.35, 3.319, 15.772], [-26.125, 3.131, 15.709], [-28.982, 3.241, 16.107], [-10.899, 2.332, 18.075], [-13.713, 2.367, 18.221], [-16.468, 2.189, 18.077], [-19.22, 2.335, 18.176], [-22.039, 2.374, 18.229], [-24.779, 2.222, 18.018], [-27.536, 2.319, 18.181], [-30.399, 2.337, 18.187], [-9.519, 4.81, 18.144], [-12.27, 4.827, 18.168], [-15.09, 4.793, 18.2], [-17.796, 4.743, 18.097], [-20.588, 4.804, 18.261], [-23.457, 4.783, 18.167], [-26.171, 4.771, 18.065], [-28.965, 4.836, 18.216], [-10.868, 3.914, 20.469], [-13.656, 3.914, 20.469], [-16.445, 3.914, 20.469], [-19.233, 3.914, 20.469], [-22.021, 3.914, 20.469], [-24.809, 3.914, 20.469], [-27.598, 3.914, 20.469], [-30.386, 3.914, 20.469], [-9.474, 6.404, 20.469], [-12.262, 6.404, 20.469], [-15.05, 6.404, 20.469], [-17.839, 6.404, 20.469], [-20.627, 6.404, 20.469], [-23.415, 6.404, 20.469], [-26.204, 6.404, 20.469], [-28.992, 6.404, 20.469], [-10.868, 5.526, 22.777], [-13.656, 5.526, 22.777], [-16.445, 5.526, 22.777], [-19.233, 5.526, 22.777], [-22.021, 5.526, 22.777], [-24.809, 5.526, 22.777], [-27.598, 5.526, 22.777], [-30.386, 5.526, 22.777], [-9.474, 3.035, 22.777], [-12.262, 3.035, 22.777], [-15.05, 3.035, 22.777], [-17.839, 3.035, 22.777], [-20.627, 3.035, 22.777], [-23.415, 3.035, 22.777], [-26.204, 3.035, 22.777], [-28.992, 3.035, 22.777]]}, "notes_on_the_results": {"warnings": ["By PET-MAD's energies of known phases, these two would react, by 0.06 eV an atom. This is their contact before any new phase has grown."]}, "run_times": ["search of a film's placings with PET-MAD (136 atoms): 112 s on 16 vCPUs (AMD EPYC).", "r²SCAN+rVV10 relaxation of a slab, 5 runs (64 to 136 atoms): 28 to 284 s each on 16 vCPUs (AMD EPYC, Intel Xeon)."]}